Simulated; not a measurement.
{"formula": "Ag(O2)F2", "space_group": "C2/m", "property": "Bader charges", "method": {"name": "r²SCAN+rVV10, with Bader's analysis of the density", "program": "our DFT code", "known_error": "In our tests on over 100 crystals, our DFT code's and VASP's mean charges of an element differed by 0.01 e in the median, and by about 0.3 e at most, in perchlorates, where our DFT code's match a calculation with all the electrons."}, "notes": ["A Bader charge is not an oxidation state: in a salt it's usually smaller, and in an alloy it also counts how the atoms share the space.", "Our own script averages the atoms' charges, and gives any maximum of the density on a bond between two like atoms of a non-metal or metalloid to those atoms.", "The remaining notes are on the crystal's structure and ground state.", "Without a U, the gap in r²SCAN+rVV10 of a compound with moments on an open d shell can be several times too narrow.", "r²SCAN+rVV10 can choose the wrong magnetic order, or give one to a crystal that really has none."], "caution": "The crystal's structure or ground state is in some doubt; see the notes after the results.", "values": {"mean_charges_e": {"Ag": 1.26, "O": 0.0, "F": -0.63}, "mean_basin_volumes_Å3": {"Ag": 15.7, "O": 14.7, "F": 14.0}}, "structure": {"cell": {"a": 6.828, "b": 3.283, "c": 6.555, "beta": 88.46}, "sites": [["Ag", "2a", 0, 0, 0], ["O", "4i", 0.0723, 0, 0.5507], ["F", "4i", 0.3624, 0, 0.8627]], "relaxed_in": "r²SCAN+rVV10", "starting_structure": "a calculated one from the Alexandria database"}, "ground_state": {"method": "r²SCAN+rVV10", "program": "our DFT code", "energy_above_hull_meV_per_atom": 58, "magnetic_order": "antiferromagnetic"}, "notes_on_the_results": {"notes": ["The remaining notes are on the crystal's structure and ground state.", "In its magnetic order, a distortion strains the crystal by up to 0.5% and shifts atoms by up to 0.02 Å, which is averaged out in the structure that is given."]}, "run_times": {"this_property": ["Our DFT code, r²SCAN+rVV10 single point with Bader charges (10 atoms, 270 k-points, spin-polarised): 13 s on 16 vCPUs (AMD EPYC)."]}}